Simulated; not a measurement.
{"formula": "LaAuSb", "space_group": "Cm", "property": "relaxed structure and formation energy", "method": {"name": "r²SCAN+rVV10", "program": "our DFT code"}, "notes": ["A learned potential took the relaxation's first steps, and DFT finished it. No distortion of lower symmetry was looked for, except any that an order of spins or orbitals brings, so the crystal may be unstable against one.", "The values with spin–orbit coupling rest on a further run, with no atom moved. All the others leave it out. In our tests on six compounds, our DFT code and VASP differed by 0.01 eV per atom on average in the coupling's effect on the formation energy.", "The hull is built from a list of measured and predicted phases of these elements, in the same method. Most of those were relaxed by a learned potential and then loosely by DFT, which in a few left the potential's cell as it was.", "In our tests the cohesive energies of 22 transition metals missed by 0.4 eV per atom on average, and a compound carries its elements' errors in proportion.", "The states at the Fermi level are averaged over about 0.1 eV.", "A label such as La1 counts that element's sites, in the structure's order.", "The formation energy is relative to double hcp La, fcc Au and rhombohedral Sb."], "values": {"formation_energy_eV_per_atom": -1.041, "energy_above_hull_meV_per_atom": 71, "cohesive_energy_eV_per_atom": 4.65, "band_gap_eV": 0.0, "states_at_fermi_level_per_eV_per_atom": 0.4, "unenhanced_sommerfeld_coefficient_mJ_per_K2_per_mol_of_atoms": 0.94, "density_g_per_cm3": 9.35, "volume_Å3_per_atom": 27.1, "magnetic_order": "none", "formation_energy_with_spin_orbit_eV_per_atom": -1.055, "band_gap_with_spin_orbit_eV": 0.0, "states_at_fermi_level_with_spin_orbit_per_eV_per_atom": 0.4, "dimensions_of_bonding": 3, "is_polar": true, "nearest_neighbours_Å": {"Au–Sb": 2.66, "La–Au": 3.05}, "neighbours": {"La1": "4 Au (2 at 3.08 and 2 at 3.52 Å) and 5 Sb (1 at 3.32, 2 at 3.42 and 2 at 3.44 Å) [1 more Sb at 3.69 Å]", "La2": "5 Au (1 at 3.05, 2 at 3.37 and 2 at 3.46 Å) and 6 Sb (2 at 3.35, 2 at 3.50 and 2 at 3.61 Å)", "Au1": "3 Sb (2 at 2.74 and 1 at 2.78 Å) and 3 La (1 at 3.05 and 2 at 3.08 Å)", "Au2": "3 Sb (1 at 2.66 and 2 at 2.69 Å) and 6 La (2 at 3.37, 2 at 3.46 and 2 at 3.52 Å)", "Sb1": "3 Au (2 at 2.69 and 1 at 2.78 Å) and 6 La (2 at 3.42, 2 at 3.44 and 2 at 3.50 Å)", "Sb2": "3 Au (1 at 2.66 and 2 at 2.74 Å) and 6 La at 3.32 to 3.69 Å"}, "lowest_mixture_of_other_formulas": [{"formula": "La3Au2Sb3", "space_group": "P6_3/mmc", "share_of_atoms": 0.591, "formation_energy_eV_per_atom": -1.217, "structure_is_by_analogy": true}, {"formula": "La3Au3Sb4", "space_group": "I-43d", "share_of_atoms": 0.279, "formation_energy_eV_per_atom": -1.086, "structure_is_from": "the Materials Project"}, {"formula": "La14Au51", "space_group": "P-6", "share_of_atoms": 0.13, "formation_energy_eV_per_atom": -0.695, "structure_is_from": "the Materials Project"}], "energy_above_that_mixture_meV_per_atom": 71}, "measured": ["Measured on LaSbAu (P63/mmc): volume 26.13 Å³/atom (295 K, diffraction)."], "structure": {"cell": {"a": 16.694, "b": 4.467, "c": 4.53, "beta": 105.75}, "sites": [["La", "2a", 0, 0, 0], ["La", "2a", 0.247, 0, 0.7291], ["Au", "2a", 0.4123, 0, 0.5637], ["Au", "2a", 0.6694, 0, 0.1662], ["Sb", "2a", 0.5794, 0, 0.5761], ["Sb", "2a", 0.8342, 0, 0.2716]], "relaxed_in": "r²SCAN+rVV10", "before_relaxation": {"source": "a calculated one from the Alexandria database", "space_group": "Cm", "cell": {"a": 16.882, "b": 4.496, "c": 4.56, "beta": 105.59}, "sites": [["La", "2a", 0, 0, 0], ["La", "2a", 0.2451, 0, 0.7272], ["Au", "2a", 0.4107, 0, 0.5691], ["Au", "2a", 0.669, 0, 0.1647], ["Sb", "2a", 0.5777, 0, 0.5739], ["Sb", "2a", 0.8337, 0, 0.2676]]}}, "notes_on_the_results": {"notes": ["Another structure of this formula, a measured one (COD 4123309) in space group P6_3/mmc, lies 67 meV per atom below the crystal. That structure has a formation energy of −1.109 eV per atom and 26.6 Å³ per atom, and is listed with 12 atoms in its primitive cell. On its own mesh of k-points, that structure's gap is zero in r²SCAN+rVV10.", "No lower state came from starting with parallel or opposed spins."], "on_the_method": {"known_error": "On compounds with a large volume per atom in our tests, it missed measured formation enthalpies by 0.06 eV per atom and volumes by 1.7% on average. Its competing phases and elements may have used any of our builds. Put on one zero, their energies agreed within 0.13 meV per atom in nine of ten, but about one magnetic run in fifty ended in another state."}}, "run_times": {"relaxation_and_ground_state": ["The learned potential PET-MAD, first guess at the structure, which DFT may not use (6 atoms): 13 s on 4 vCPUs (AMD EPYC).", "Our DFT code, r²SCAN+rVV10 single point, 4 runs (6 atoms): from 16 s (240 k-points, light settings) to 22 s (256 k-points, light settings) on 4 vCPUs (Intel Xeon), summing to 79 s.", "Our DFT code, r²SCAN+rVV10 single point, 9 runs: from 10 s (6 atoms, 240 k-points, spin-polarised, light settings) to 32 s (12 atoms, 128 k-points, spin-polarised, light settings) on 16 vCPUs, summing to 2.7 min.", "Our DFT code, r²SCAN+rVV10 relaxation (6 atoms, 243 k-points, 7 steps): 14 s on 16 vCPUs (AMD EPYC).", "Our DFT code, r²SCAN+rVV10 single point with band energies (6 atoms, 280 k-points, bands at 348 k-points): 21 s on 16 vCPUs (Intel Xeon).", "Our DFT code, r²SCAN+rVV10 single point with density of states (6 atoms, 144 k-points, 1,152-point k-mesh for the density of states): 20 s on 16 vCPUs (Intel Xeon).", "Our DFT code, r²SCAN+rVV10+SOC single point with density of states (6 atoms, 144 k-points, 1,152-point k-mesh for the density of states): 70 s on 16 vCPUs (Intel Xeon).", "Together these used 82 vCPU-minutes."]}}